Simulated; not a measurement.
{"material": "amorphous SiO₂/largely crystalline HfO₂ with an oxide layer of 50% Mo and 50% Ti", "family": "dipole layers between amorphous silica and largely crystalline hafnia", "design": {"dopant": "Mo", "codopant": "Ti", "share": 50}, "added_cations_1e14_per_cm2": {"Mo": 3.63, "Ti": 3.63}, "method": "Learned potentials made this structure. NEP89 quenched the two films, and PET-MAD relaxed them, and then, with every mass set to 25 u, melted the middle of the stack at 5000 K, held it at 3200 K for 4.5 ps, cooled it to 1400 K in 9 ps and then to 100 K, and relaxed it. r²SCAN at 500 eV (PAW, Γ point, dipole correction) then relaxed it for up to 12 steps, towards 0.12 eV/Å. Atoms tagged 0 stayed where the potentials put them, and those tagged 2 moved as one body. The undoped stacks' and crystalline oxides' values were calculated beforehand in the DFT code, with the same PAW files. A threshold shift is the vacuum step of a blank, which is the same stack with a layer of HfO₂, less this stack's.", "check_against_measurements": "This method missed its check: for six elements, differences between mean shifts were 0.32 V off, where 0.25 was allowed and predicting no change gives 0.44. That supports a large change's direction, and not its size. The other quantities are unchecked. No measured shift was compared for Mo. Measured with Ti alone, in other stacks: about +0.25 V for 1 nm of its oxide (Maeng et al., Applied Physics Letters 96, 082905, 2010).", "limits": "There is no silicon channel, gate metal or fixed charge, and the layer was put at the interface by hand. The potentials have no explicit long-range electrostatics. PET-MAD's energies favour large dipoles more than r²SCAN's do, so it probably exaggerates differences between layers. The slab's free faces can set its gap. The melt's height is fixed by an assumed volume for each oxide, which the added thickness mostly repeats.", "note": "This is one small glass. Its step scatters from glass to glass by 0.6 to 1.2 V, depending on the layer, so only the mean of many is a prediction. A state's shares are as the DFT code divides it among the atoms, and another division would give other shares.", "zero_of_the_shifts": "The blank only adds HfO₂ to HfO₂, which should shift nothing, yet its vacuum step lies 0.26 ± 0.05 V from that of the stack with no layer, for an unknown cause. So the zero of these shifts is unsure by about that much, and those from the blank were mostly more negative than the measured ones.", "threshold_shift_of_all_cells_V": {"mean": -0.268, "standard_error": 0.067, "cells": 127, "mean_from_the_stack_with_no_layer": -0.002}, "r2SCAN": {"vacuum_step_hafnia_less_silica_eV": -0.741, "slab_gap_eV": 1.743, "highest_filled_state_shares": {"Si": 0.0, "O": 0.95, "Hf": 0.05, "Mo": 0.0, "Ti": 0.0}, "lowest_empty_state_shares": {"Si": 0.01, "O": 0.39, "Hf": 0.01, "Mo": 0.57, "Ti": 0.02}, "threshold_shift_V": -1.1, "largest_force_left_eV_per_angstrom": 0.075, "dopants": {"Mo": {"effective_coordination_number": 4.25, "oxygen_bond_angstrom": 1.813, "share_of_its_oxygens_on_Si": 0.06, "share_of_its_oxygens_on_Hf": 0.72}, "Ti": {"effective_coordination_number": 4.3, "oxygen_bond_angstrom": 1.854, "share_of_its_oxygens_on_Si": 0.59, "share_of_its_oxygens_on_Hf": 0.53}}, "Si_O_Si_bridges": 42, "oxygens_on_one_Si": 12, "O_O_bonds": 0}, "structure_from_the_learned_potentials": {"cell_angstrom": [10.5, 10.5, 30.0], "elements": "Si O O O O Si Si O O O Si O Si O O Si Si O Si Si O O O O O O O Si O O Si O O O O O O O Si O Si Si O O Si O Si O O O O Si O O O O Si O O O Si O O Si O O Si O O Si Si Si O O O O Hf O O Hf Hf O O O O O Hf O O O O O Hf O O O Hf O O O O O O Hf O O Hf Hf Hf O O O O O Hf O O Hf Hf Hf O O Hf O O Hf O O O O Hf Hf O O Hf O Hf O Hf Hf O Hf Hf O Mo O O O O O O Ti O Mo O O O O Ti O Ti Mo O O O Mo O O O O O Ti", "tags": "1111101001001000110101010100110100111100100110101001001000011110010110111121112112111211121211222122111121221212211111122222212121221122221222221111111111111111111111111111", "positions_angstrom": [[9.415, 9.019, 15.636], [6.435, 9.35, 13.259], [9.882, 9.505, 11.604], [8.357, 2.827, 15.467], [8.219, 5.492, 16.776], [1.683, 9.349, 5.989], [9.301, 6.549, 9.654], [3.358, 4.165, 8.585], [4.925, 0.256, 5.746], [8.577, 7.435, 10.757], [9.61, 0.079, 6.173], [5.833, 0.377, 8.213], [1.352, 9.27, 14.032], [0.012, 7.313, 8.865], [5.95, 8.423, 5.417], [5.747, 9.278, 8.483], [7.748, 2.503, 10.015], [0.427, 3.809, 12.192], [7.364, 8.308, 6.261], [4.947, 1.783, 10.961], [2.105, 6.207, 7.832], [0.226, 6.536, 12.264], [8.967, 1.576, 5.995], [9.632, 1.983, 13.436], [4.511, 8.769, 7.538], [5.604, 8.52, 9.908], [7.072, 8.589, 7.844], [4.584, 9.181, 5.944], [9.068, 2.248, 10.902], [1.74, 9.362, 12.449], [1.116, 0.447, 8.294], [1.283, 0.292, 14.59], [8.209, 4.13, 6.685], [3.106, 8.949, 5.266], [5.733, 5.986, 11.344], [6.275, 1.725, 13.888], [6.482, 1.558, 10.425], [7.911, 8.508, 15.498], [8.014, 2.541, 6.917], [8.266, 6.064, 8.586], [6.924, 8.126, 14.248], [0.682, 6.831, 7.46], [0.907, 7.991, 6.382], [0.89, 1.274, 11.685], [4.885, 9.584, 12.748], [1.533, 2.036, 8.279], [10.237, 2.356, 11.995], [8.243, 2.182, 8.489], [1.827, 5.18, 10.475], [2.145, 10.183, 7.301], [6.48, 2.259, 6.509], [0.816, 10.191, 11.322], [10.131, 0.107, 7.731], [10.202, 5.732, 6.804], [4.658, 0.458, 11.889], [7.892, 6.78, 6.092], [8.597, 5.654, 7.036], [3.987, 2.076, 7.319], [8.492, 9.428, 5.854], [9.812, 5.152, 10.288], [0.492, 5.19, 11.377], [3.789, 6.575, 9.757], [7.19, 4.002, 10.388], [5.31, 1.259, 6.95], [0.48, 10.253, 5.295], [3.734, 1.882, 9.866], [3.064, 2.584, 8.517], [1.268, 10.211, 9.758], [4.392, 8.196, 12.011], [2.675, 5.5, 9.152], [4.873, 7.28, 10.735], [6.182, 4.438, 11.595], [0.055, 2.71, 20.695], [3.616, 5.58, 21.036], [1.902, 9.436, 22.92], [3.877, 4.076, 17.425], [7.279, 9.845, 19.271], [5.472, 4.332, 15.282], [8.901, 9.436, 22.919], [3.596, 9.607, 19.383], [5.295, 6.963, 20.644], [3.653, 9.11, 24.733], [6.892, 10.284, 17.296], [7.954, 7.269, 13.332], [0.313, 0.137, 21.022], [1.898, 1.463, 22.719], [9.098, 6.693, 20.59], [5.63, 8.616, 19.503], [3.474, 8.132, 20.745], [5.402, 4.184, 22.919], [9.209, 0.206, 18.541], [8.902, 4.188, 22.922], [5.734, 1.763, 20.678], [10.345, 8.411, 16.797], [3.651, 1.417, 24.673], [0.151, 6.669, 24.684], [3.653, 0.049, 23.202], [7.126, 6.272, 21.044], [7.152, 6.668, 24.678], [1.903, 4.188, 22.918], [5.141, 5.707, 19.003], [6.921, 0.112, 21.078], [10.239, 6.505, 18.605], [1.674, 1.615, 20.576], [0.154, 3.858, 24.732], [3.634, 0.44, 20.993], [5.401, 7.964, 24.309], [0.151, 0.051, 23.204], [1.304, 7.01, 17.236], [7.15, 3.858, 24.734], [6.251, 2.076, 16.489], [0.151, 9.112, 24.732], [8.899, 1.464, 22.722], [4.405, 3.25, 20.186], [1.816, 6.827, 20.618], [3.543, 1.331, 16.519], [0.52, 5.142, 16.719], [8.14, 1.462, 17.217], [8.696, 2.968, 20.208], [8.901, 7.964, 24.31], [8.903, 6.715, 22.725], [3.653, 6.668, 24.681], [5.401, 2.712, 24.308], [5.399, 1.463, 22.723], [0.151, 1.418, 24.675], [0.122, 9.517, 19.394], [7.15, 9.109, 24.733], [0.504, 2.296, 16.308], [5.399, 6.711, 22.725], [8.68, 4.899, 19.557], [8.902, 2.713, 24.308], [1.901, 7.965, 24.313], [0.252, 5.555, 21.143], [4.967, 0.695, 18.873], [0.152, 5.303, 23.21], [5.403, 9.434, 22.917], [3.653, 5.302, 23.208], [7.152, 1.417, 24.68], [2.298, 2.674, 17.053], [7.152, 5.3, 23.207], [1.9, 6.715, 22.728], [1.902, 2.713, 24.305], [7.153, 0.051, 23.206], [3.652, 3.859, 24.733], [6.794, 3.128, 14.627], [1.854, 8.255, 18.733], [3.29, 6.542, 16.33], [4.993, 3.294, 11.65], [9.233, 3.11, 18.034], [4.218, 9.321, 17.063], [7.319, 1.748, 19.133], [10.396, 1.372, 14.943], [2.082, 8.265, 15.091], [3.763, 4.568, 19.158], [4.083, 9.666, 14.186], [10.23, 8.759, 14.188], [6.958, 4.21, 13.08], [8.602, 8.444, 19.616], [9.385, 7.835, 12.311], [3.636, 5.698, 13.675], [3.998, 8.408, 15.515], [9.48, 4.949, 17.744], [2.562, 3.845, 15.265], [2.274, 5.724, 18.872], [0.246, 8.06, 20.809], [3.795, 5.096, 15.231], [1.844, 0.251, 19.001], [2.209, 2.974, 19.02], [5.57, 7.53, 14.954], [7.049, 3.107, 21.266], [9.235, 0.169, 15.794], [5.15, 0.656, 17.068]]}, "structure_after_r2SCAN": {"cell_angstrom": [10.5, 10.5, 30.0], "elements": "Si O O O O Si Si O O O Si O Si O O Si Si O Si Si O O O O O O O Si O O Si O O O O O O O Si O Si Si O O Si O Si O O O O Si O O O O Si O O O Si O O Si O O Si O O Si Si Si O O O O Hf O O Hf Hf O O O O O Hf O O O O O Hf O O O Hf O O O O O O Hf O O Hf Hf Hf O O O O O Hf O O Hf Hf Hf O O Hf O O Hf O O O O Hf Hf O O Hf O Hf O Hf Hf O Hf Hf O Mo O O O O O O Ti O Mo O O O O Ti O Ti Mo O O O Mo O O O O O Ti", "tags": "1111101001001000110101010100110100111100100110101001001000011110010110111121112112111211121211222122111121221212211111122222212121221122221222221111111111111111111111111111", "positions_angstrom": [[9.32, 9.532, 15.626], [6.365, 9.519, 13.174], [9.851, 9.617, 11.568], [8.32, 3.259, 15.328], [8.208, 6.046, 16.624], [1.683, 9.349, 5.989], [9.274, 6.599, 9.661], [3.358, 4.165, 8.585], [4.925, 0.256, 5.746], [8.568, 7.508, 10.768], [9.61, 0.079, 6.173], [5.833, 0.377, 8.213], [1.275, 9.635, 14.094], [0.012, 7.313, 8.865], [5.95, 8.423, 5.417], [5.747, 9.278, 8.483], [7.712, 2.604, 9.974], [0.418, 3.93, 12.239], [7.364, 8.308, 6.261], [4.932, 1.895, 10.946], [2.105, 6.207, 7.832], [0.227, 6.678, 12.269], [8.967, 1.576, 5.995], [9.507, 2.118, 13.35], [4.511, 8.769, 7.538], [5.604, 8.558, 9.908], [7.072, 8.589, 7.844], [4.584, 9.181, 5.944], [9.042, 2.446, 10.849], [1.684, 9.588, 12.515], [1.116, 0.447, 8.294], [1.254, 0.679, 14.584], [8.209, 4.13, 6.685], [3.106, 8.949, 5.266], [5.7, 6.11, 11.319], [6.16, 2.013, 13.918], [6.466, 1.656, 10.423], [7.827, 8.996, 15.472], [8.014, 2.541, 6.917], [8.266, 6.064, 8.586], [6.896, 8.413, 14.264], [0.682, 6.831, 7.46], [0.907, 7.991, 6.382], [0.819, 1.417, 11.612], [4.812, 9.716, 12.691], [1.533, 2.036, 8.279], [10.186, 2.508, 11.956], [8.243, 2.182, 8.489], [1.792, 5.219, 10.463], [2.145, 10.183, 7.301], [6.48, 2.259, 6.509], [0.783, 10.322, 11.318], [10.131, 0.107, 7.731], [10.202, 5.732, 6.804], [4.613, 0.597, 11.868], [7.892, 6.78, 6.092], [8.597, 5.654, 7.036], [3.987, 2.076, 7.319], [8.492, 9.428, 5.854], [9.775, 5.232, 10.355], [0.484, 5.306, 11.408], [3.753, 6.614, 9.755], [7.111, 4.107, 10.256], [5.31, 1.259, 6.95], [0.48, 10.253, 5.295], [3.718, 1.916, 9.863], [3.064, 2.584, 8.517], [1.279, 10.25, 9.771], [4.306, 8.339, 11.95], [2.675, 5.5, 9.152], [4.811, 7.368, 10.723], [6.149, 4.562, 11.494], [-0.024, 3.434, 20.602], [3.491, 6.257, 20.921], [1.775, 10.175, 22.796], [3.831, 4.648, 17.335], [7.156, 10.484, 19.191], [5.42, 4.798, 15.066], [8.773, 10.175, 22.794], [3.48, 10.261, 19.317], [5.176, 7.596, 20.514], [3.525, 9.849, 24.608], [6.802, 10.915, 17.21], [7.958, 7.511, 13.422], [0.201, 0.838, 20.876], [1.77, 2.202, 22.594], [8.976, 7.36, 20.457], [5.516, 9.264, 19.412], [3.373, 8.802, 20.666], [5.274, 4.923, 22.794], [9.098, 0.871, 18.466], [8.775, 4.927, 22.798], [5.624, 2.477, 20.555], [10.257, 9.052, 16.832], [3.524, 2.156, 24.549], [0.023, 7.408, 24.559], [3.526, 0.788, 23.078], [7.007, 6.933, 20.918], [7.024, 7.407, 24.554], [1.775, 4.927, 22.793], [5.044, 6.288, 18.902], [6.802, 0.818, 20.962], [10.148, 7.126, 18.487], [1.56, 2.302, 20.454], [0.027, 4.597, 24.608], [3.493, 1.12, 20.874], [5.274, 8.702, 24.184], [0.023, 0.79, 23.079], [1.247, 7.619, 17.154], [7.023, 4.597, 24.61], [6.166, 2.708, 16.429], [0.023, 9.85, 24.608], [8.772, 2.203, 22.598], [4.167, 3.883, 20.165], [1.703, 7.508, 20.508], [3.47, 1.922, 16.374], [0.498, 5.739, 16.636], [8.075, 2.086, 17.161], [8.6, 3.631, 20.141], [8.773, 8.703, 24.185], [8.775, 7.454, 22.6], [3.525, 7.407, 24.556], [5.273, 3.451, 24.184], [5.272, 2.202, 22.598], [0.024, 2.157, 24.551], [0.033, 10.181, 19.256], [7.022, 9.848, 24.609], [0.445, 2.856, 16.166], [5.272, 7.45, 22.601], [8.593, 5.539, 19.443], [8.774, 3.452, 24.184], [1.773, 8.704, 24.188], [0.139, 6.259, 21.02], [4.861, 1.347, 18.763], [0.024, 6.042, 23.085], [5.275, 10.173, 22.792], [3.525, 6.04, 23.083], [7.025, 2.156, 24.555], [2.229, 3.271, 16.927], [7.024, 6.039, 23.082], [1.773, 7.454, 22.603], [1.774, 3.452, 24.18], [7.025, 0.79, 23.081], [3.524, 4.598, 24.608], [6.707, 3.46, 14.566], [1.795, 8.887, 18.637], [3.312, 7.047, 16.335], [4.956, 3.423, 11.587], [9.199, 3.718, 17.961], [4.176, 9.904, 16.978], [7.212, 2.438, 19.024], [10.37, 1.787, 14.895], [1.974, 8.693, 15.236], [3.632, 5.195, 19.06], [3.991, 9.878, 14.099], [10.156, 9.151, 14.218], [6.951, 4.396, 12.944], [8.481, 9.089, 19.483], [9.368, 7.974, 12.311], [3.552, 6.308, 13.649], [3.979, 8.804, 15.568], [9.447, 5.543, 17.642], [2.518, 4.422, 15.161], [2.18, 6.358, 18.772], [0.13, 8.747, 20.665], [3.79, 5.637, 15.169], [1.745, 0.909, 18.86], [2.059, 3.638, 18.864], [5.548, 7.865, 15.025], [6.903, 3.833, 21.12], [9.156, 0.675, 15.756], [5.058, 1.246, 16.977]]}, "run_times": ["melt and quench of 2 cells with the learned potential PET-MAD, 64 runs (172 atoms): 2,129 to 6,232 s each on 4 vCPUs (AMD EPYC, Intel Xeon).", "r²SCAN relaxation, 128 runs (172 atoms): 163 to 1,168 s each on 16 vCPUs (AMD EPYC, Intel Xeon).", "HSE06 single point, 4 runs (172 atoms): 788 to 1,011 s each on 16 vCPUs (AMD EPYC)."]}